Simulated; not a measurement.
{"series": "Capture at the levels of Mg_In–N_O in bixbyite In₂O₃", "what_changes": "the charge", "about": "These values are gathered from the members' own records, and the series may have further members that aren't given here. A pair of members is compared in the methods that have both. The methods disagree on it if two put it in opposite orders, each by more than any stated margin, and it's otherwise too close to tell if one is within that margin. Signs are counted likewise. A percentage is null where the mean size is within the margin. Agreement between methods doesn't show that they're right.", "quantities": [{"quantity": "the level above the valence band, in eV", "methods_and_checks": ["DFT, in supercells of 120 to 224 sites, with the screened hybrid HSE06, r²SCAN with 1/ε∞ of exact exchange (DD-r²SCAN), the middle-range hybrid HISS and plain r²SCAN. Each has its own band edges and its own curves, along the line between the two charges' minima. A small v is a vacancy. HSE06's levels passed their lab check, missing 55 measured ones, mostly in Si, Ge and GaN, by 0.13 eV on average (10% of the gap), while HISS's and r²SCAN's failed it. HSE06's differences within a host missed by 0.14 eV, nearly their own mean size, its only three in oxides were about 0.4 eV too shallow, and no gate oxide or silicon nitride was checked."], "members": [{"member": "(+2/+1)", "note": "It lies on site 2 of In's 2 kinds (6 O at a mean 2.19 Å in the crystal).", "HSE06": 1.95, "DD-r²SCAN": 2.49, "HISS": 2.51, "r²SCAN": 1.16}, {"member": "(+1/0)", "note": "It lies on site 2 of In's 2 kinds (6 O at a mean 2.19 Å in the crystal). 0 is never the stable charge. Its own record has further notes.", "HSE06": 2.44, "DD-r²SCAN": 2.98, "HISS": 3.05, "r²SCAN": 1.63}], "agreement": {"margin": 0.03, "all methods": {"on_each_member's_sign": {"disagree": 0}, "on_each_pair's_order": {"disagree": 0}}, "DD-r²SCAN against HSE06": {"on_each_member's_sign": {"disagree": 0}, "on_each_pair's_order": {"disagree": 0}, "mean_difference": 0.54, "mean_absolute_difference_as_percent_of_the_mean_size": 24.6, "mean_absolute_difference_in_changes_between_members_as_percent_of_their_mean_size": 0.0}, "HISS against HSE06": {"on_each_member's_sign": {"disagree": 0}, "on_each_pair's_order": {"disagree": 0}, "mean_difference": 0.585, "mean_absolute_difference_as_percent_of_the_mean_size": 26.7, "mean_absolute_difference_in_changes_between_members_as_percent_of_their_mean_size": 10.2}, "r²SCAN against HSE06": {"on_each_member's_sign": {"disagree": 0}, "on_each_pair's_order": {"disagree": 0}, "mean_difference": -0.8, "mean_absolute_difference_as_percent_of_the_mean_size": 36.4, "mean_absolute_difference_in_changes_between_members_as_percent_of_their_mean_size": 4.1}}}, {"quantity": "the mean of the two charges' relaxation energies, in eV", "methods_and_checks": ["DFT, in supercells of 120 to 224 sites, with the screened hybrid HSE06, r²SCAN with 1/ε∞ of exact exchange (DD-r²SCAN), the middle-range hybrid HISS and plain r²SCAN. Each has its own band edges and its own curves, along the line between the two charges' minima. A small v is a vacancy. These missed their lab check: 20 in HSE06, mostly in GaN, were too large by 0.17 eV on average (53% of their mean), as an offset and not a factor, though changes within a host were good to 28%."], "members": [{"member": "(+2/+1)", "note": "It lies on site 2 of In's 2 kinds (6 O at a mean 2.19 Å in the crystal). HSE06's, DD-r²SCAN's, HISS's and r²SCAN's rest on an extended curve.", "HSE06": 1.33, "DD-r²SCAN": 1.42, "HISS": 1.5, "r²SCAN": 1.16}, {"member": "(+1/0)", "note": "It lies on site 2 of In's 2 kinds (6 O at a mean 2.19 Å in the crystal). 0 is never the stable charge. Its own record has further notes. r²SCAN's rests on an extended curve.", "HSE06": 1.3, "DD-r²SCAN": 1.4, "HISS": 1.48, "r²SCAN": 1.14}], "agreement": {"margin": 0.03, "all methods": {"on_each_member's_sign": {"disagree": 0}, "on_each_pair's_order": {"agree": 0, "disagree": 0}}, "DD-r²SCAN against HSE06": {"on_each_member's_sign": {"disagree": 0}, "on_each_pair's_order": {"agree": 0, "disagree": 0}, "mean_difference": 0.095, "mean_absolute_difference_as_percent_of_the_mean_size": 7.2, "mean_absolute_difference_in_changes_between_members_as_percent_of_their_mean_size": 33.3}, "HISS against HSE06": {"on_each_member's_sign": {"disagree": 0}, "on_each_pair's_order": {"agree": 0, "disagree": 0}, "mean_difference": 0.175, "mean_absolute_difference_as_percent_of_the_mean_size": 13.3, "mean_absolute_difference_in_changes_between_members_as_percent_of_their_mean_size": 33.3}, "r²SCAN against HSE06": {"on_each_member's_sign": {"disagree": 0}, "on_each_pair's_order": {"agree": 0, "disagree": 0}, "mean_difference": -0.165, "mean_absolute_difference_as_percent_of_the_mean_size": 12.5, "mean_absolute_difference_in_changes_between_members_as_percent_of_their_mean_size": 33.3}}}, {"quantity": "the classical barrier to capturing an electron, in eV, where the level is in the gap and the curves give one under 2.5", "methods_and_checks": ["DFT, in supercells of 120 to 224 sites, with the screened hybrid HSE06, r²SCAN with 1/ε∞ of exact exchange (DD-r²SCAN), the middle-range hybrid HISS and plain r²SCAN. Each has its own band edges and its own curves, along the line between the two charges' minima. A small v is a vacancy. These missed their lab check: half of 16 in HSE06 were 0.12 to 2.3 eV where the measured activation energy is under 0.09, so a high one doesn't show that the real capture is slow."], "members": [{"member": "(+2/+1)", "note": "It lies on site 2 of In's 2 kinds (6 O at a mean 2.19 Å in the crystal). DD-r²SCAN's, HISS's and r²SCAN's rest on an extended curve.", "HSE06": 0.09, "DD-r²SCAN": 0.03, "HISS": 0.04}, {"member": "(+1/0)", "note": "It lies on site 2 of In's 2 kinds (6 O at a mean 2.19 Å in the crystal). 0 is never the stable charge. Its own record has further notes."}]}, {"quantity": "the classical barrier to capturing a hole, in eV, where the level is in the gap and the curves give one under 2.5", "methods_and_checks": ["DFT, in supercells of 120 to 224 sites, with the screened hybrid HSE06, r²SCAN with 1/ε∞ of exact exchange (DD-r²SCAN), the middle-range hybrid HISS and plain r²SCAN. Each has its own band edges and its own curves, along the line between the two charges' minima. A small v is a vacancy. These missed their lab check: half of 16 in HSE06 were 0.12 to 2.3 eV where the measured activation energy is under 0.09, so a high one doesn't show that the real capture is slow."], "members": [{"member": "(+2/+1)", "note": "It lies on site 2 of In's 2 kinds (6 O at a mean 2.19 Å in the crystal). DD-r²SCAN's and r²SCAN's rest on an extended curve.", "r²SCAN": 0.0}, {"member": "(+1/0)", "note": "It lies on site 2 of In's 2 kinds (6 O at a mean 2.19 Å in the crystal). 0 is never the stable charge. Its own record has further notes. HSE06's, DD-r²SCAN's, HISS's and r²SCAN's rest on an extended curve.", "r²SCAN": 0.05}]}]}